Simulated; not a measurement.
{"formula": "YAg2F6", "space_group": "C2/m", "property": "refractive index and optical absorption", "method": {"name": "r²SCAN by independent particles, moved to HSE06's gap, without excitons, local fields, phonons or spin–orbit coupling", "program": "dft", "known_error": "We have no test on magnets, and in our tests on 54 other crystals with direct gaps over 1.2 eV, it missed the refractive index measured below the gap by 3% on average."}, "notes": ["The onsets share the error of HSE06's gap. We have no test on such magnets, and in our tests on 44 magnetic insulators of 3d metals HSE06 missed the measured gap by 0.7 eV on average.", "Coordinates of k are in the reciprocal axes of the conventional cell.", "The remaining notes are on the crystal's structure and ground state.", "r²SCAN can choose the wrong magnetic order, or give one to a crystal that really has none."], "caution": "Some of these results are doubtful; see the notes after them.", "values": {"refractive_index_at_long_wavelengths": 2.2, "electronic_permittivity": 5.4, "refractive_index_at_589_nm": 1.29, "refractive_index_at_589_nm_by_polarisation": {"at 12° from a": 0.6, "along b": 1.54, "at 23° from c": 1.72}, "birefringence_at_long_wavelengths": 1.625, "birefringence_at_589_nm": 1.118, "abbe_number": null, "onset_of_direct_absorption_at_1_per_μm_eV": 0.89, "onset_above_band_gap_eV": 0.02, "onset_of_direct_absorption_at_10_per_μm_eV": 0.95, "direct_absorption_at_589_nm_per_μm": 2.7, "efficiency_of_an_ideal_solar_cell_0.5_μm_thick_by_direct_absorption_percent": 23.8}, "structure": {"cell": {"a": 12.171, "b": 3.944, "c": 7.149, "beta": 124.89}, "sites": [["Ag", "4i", 0.1753, 0, 0.6305], ["Y", "2a", 0, 0, 0], ["F", "4i", 0.0237, 0, 0.7069], ["F", "4i", 0.2035, 0, 0.3305], ["F", "4i", 0.3864, 0, 0.9633]], "relaxed_in": "r²SCAN", "starting_structure": "a calculated one from the Alexandria database"}, "ground_state": {"method": "r²SCAN", "program": "dft", "energy_above_hull_meV_per_atom": 95, "magnetic_order": "ferromagnetic", "kind_of_order_is_decided_in_this_method": false}, "notes_on_the_results": {"notes": ["Every transition is moved up by 0.47 eV, which makes the least direct gap 0.89 eV, as in HSE06. The band gap in HSE06 is 0.86 eV, and without phonons nothing is absorbed between the two.", "The transition across r²SCAN's least direct gap, at a point near k = (1, 0.3, 0), is weak: its Kane energy 2|p|²/m is 0.08 eV, as a mean over polarisations. No transition at that point up to 3.0 eV higher has a mean Kane energy of 1 eV. But absorption is strong just above that gap, so the transition across the least direct gap doesn't describe the edge.", "Some polarisation reaches 1 per μm at 0.89 eV, and at 1.34 eV all of them do, a spread of 0.46 eV. The first polarisation lies nearly perpendicular to the bc plane and the last nearly perpendicular to the ab plane, 51° apart. In between, the strongest absorption falls back to 0.01 per μm, at 1.22 eV.", "Up to 8 eV, the mean ε₂, smoothed by 0.1 eV, has peaks of 14 at 1.0 eV, 0.25 at 2.2 eV and 1.1 at 3.8 eV.", "Light of 589 nm lies above the direct gap, so the index there is the real part of a complex one, which we haven't tested and which can change fast with the wavelength. The mean index rises by 0.3629 from 656 to 486 nm, for an Abbe number of 0.8, which doesn't count, since the crystal absorbs at or near those wavelengths.", "The mean indices, the absorption, its onsets and the efficiency are from n and k averaged over the three principal polarisations, whose permittivities are the eigenvalues of the complex tensor. The electronic permittivity is the mean of those eigenvalues in the static limit, and so needn't be the mean index squared. At 589 nm the three polarisations have indices of 0.60, 1.54 and 1.72, and coefficients 4πk/λ of 6.7, 0.35 and 1.2 per μm. The onsets that are given for single polarisations are for linear ones, which needn't be these. Where the polarisations differ much, a real film or powder can be far from their mean, depending on its grains' size and orientation.", "Sunlight (AM1.5G) offers 52.1 mA/cm² above the band gap of 0.86 eV, of which a film 500 nm thick on a mirror, with no reflection at its front, absorbs 45.0. With only the radiative loss of a perfect absorber with that gap, a film's efficiency would be 23.8%. That is as uncertain as the absorption near the edge.", "At photon energies where a polarisation has a negative ε₁ and an ε₂ under 0.05, it reflects light and hardly absorbs it, so its k counts as zero in the absorption, the onsets and the efficiency. Part of the solar current comes from photon energies at which a polarisation has a negative ε₁, and a flat face would reflect over 90% of its light. Leaving those k out would lower the efficiency from 23.8 to 20.8%.", "The shift exceeds the gap that it corrects, so the strength of the absorption near the edge is uncertain. Where that absorption is strong, the index is uncertain too, even at long wavelengths. In a magnet one shift for all transitions is crude, and those within an ion's own shell, which colour many such crystals, are missing.", "The remaining notes are on the crystal's structure and ground state.", "The magnetic order is undecided, since the lowest states are too close to rank with confidence.", "The gap depends on the order: in r²SCAN and on the same k-points, another state, with opposed spins and no net moment, has a gap that is 0.09 eV wider.", "Without a U, the gap in r²SCAN of a compound with moments on an open d shell can be several times too narrow."]}, "run_times": {"this_property": ["HSE06 single point with band energies, 2 runs (9 atoms, 72 k-points, bands at 5 k-points, spin-polarised): 28 to 32 s each on 16 vCPUs (AMD EPYC).", "PBEsol+U single point, 2 runs (9 atoms, 24 k-points, spin-polarised): 6 s each on 4 vCPUs (AMD EPYC).", "PBEsol+U search for the lowest filling of the orbitals (9 atoms, 24 k-points, spin-polarised, light settings): 5 s on 4 vCPUs (AMD EPYC).", "r²SCAN single point with independent-particle optics (9 atoms, 512 k-points, 81 bands, k·p interpolation between the k-points, spin-polarised): 40 s on 16 vCPUs (AMD EPYC).", "r²SCAN single point with independent-particle optics (9 atoms, 512 k-points, 1 k-point for the optics, 17 empty bands, spin-polarised): 30 s on 16 vCPUs (AMD EPYC).", "Together these used 36 vCPU-minutes."]}}